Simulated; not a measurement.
{"formula": "ZrSnF6", "space_group": "P2/c", "property": "lattice thermal conductivity", "of": {"temperature_K": 600}, "method": {"name": "the phonons' Boltzmann equation with three-phonon, four-phonon and isotope scattering, and wave-like tunnelling between branches, on forces from r²SCAN+rVV10", "program": "The DFT code, phono3py 4.13 and FourPhonon 1.3, with our own scripts for the force constants", "known_error": "In our tests near 300 K, some in PBEsol, crystals that were too anharmonic for this method or had imaginary modes came out at 0.3 to 4 times the measured value."}, "notes": ["An element's sites are numbered in the order in which the structure lists them.", "Wavevectors q are in the reciprocal axes of the conventional cell.", "The values leave out spin–orbit coupling.", "The remaining notes are on the crystal's structure and ground state.", "The gap of a halide in r²SCAN+rVV10 is typically 25 to 35% too narrow, by our tests."], "caution": "Some of these results are doubtful; see the notes after them.", "structure": {"cell": {"a": 6.614, "b": 5.128, "c": 7.319, "beta": 120.01}, "sites": [["Zr", "2e", 0, 0.02, 0.25], ["Sn", "2f", 0.5, 0.5294, 0.25], ["F", "4g", 0.1074, 0.1955, 0.0262], ["F", "4g", 0.2351, 0.3075, 0.4157], ["F", "4g", 0.3083, 0.1689, 0.8099]], "relaxed_in": "r²SCAN+rVV10", "starting_structure": "a measured one from the Crystallography Open Database"}, "values": {"conductivity_W_per_m_K": null}, "ground_state": {"method": "r²SCAN+rVV10", "program": "dft", "energy_above_hull_meV_per_atom": 0, "magnetic_order": "none"}, "notes_on_the_results": {"notes": ["The conductivity isn't settled, since at 600 K the calculated widths of its phonons are on average 11.4% of their frequencies, and we trust this perturbation theory only up to 8%. The fitted force constants give no imaginary phonon.", "Much of the heat would pass by tunnelling between modes, which this method overestimates in a crystal of weakly bound layers, chains or molecules. The solution itself came to 1.17 W/(m K), as a mean over directions. That and the figures below may be far off, and count as no values. In our tests, crystals that were too anharmonic mostly came out at 0.4 to 0.9 times their measured conductivities, but CuI at 4 times. The force constants were fitted to the forces in 86 randomly displaced supercells, with Born charges found by perturbation theory with r²SCAN.", "By direction, the solution came to 1.27 W/(m K) along a, 0.75 along b and 1.60 along c, and its principal values are 0.75, 1.17 and 1.60. The lowest lies along b. The lowest isn't settled, since much of it is tunnelling between modes, which this method overestimates across weakly bound layers or chains.", "The heat capacity is 2.96 MJ/(m³ K). In displacements as large as classical thermal motion's, the cubic forces are 24% of the harmonic ones. The strongest bonds set that figure, which says little of a loosely held atom. Over all the modes, most of which carry little heat, the phonons' widths are on average 11.4% of their frequencies. Four-phonon collisions make 20% of the scattering of those that carry the heat.", "Half of the heat is carried by phonons below 54 cm⁻¹, and nine tenths below 355, in a spectrum that reaches 589. Half is carried by free paths of over 1.6 nm, in modes that hold 2.0% of the heat capacity. Half is carried by phonons that are faster than 2.0 km/s, and half by those that live longer than 0.98 ps. These medians follow whichever modes still carry the heat, so more scattering can raise them.", "By frequency, in steps of 50 cm⁻¹ from zero, the shares of the heat are 47, 19, 8, 7, 4, 3, 2, 2, 2 and 2%, with 4% above 500. By branch, counted from the lowest at each wavevector, the first 6 carry 17, 20, 20, 3, 3 and 2%, and the other 42 together 35%.", "These are the 8 modes with the largest shares of the heat on this mesh of 441 wavevectors, each with its number of equivalent wavevectors, its frequency, speed and lifetime, and their joint share: branch 3 at q = (1/7, 0, 0), ×2, 37 cm⁻¹, 4.2 km/s, 4.8 ps, 2.5%; branch 3 at q = (0, 1/9, 1/7), ×4, 46 cm⁻¹, 4.7 km/s, 2.1 ps, 2.3%; branch 3 at q = (0, 0, 1/7), ×2, 43 cm⁻¹, 5.2 km/s, 2.6 ps, 2.1%; branch 3 at q = (1/7, 0, −1/7), ×2, 35 cm⁻¹, 4.3 km/s, 3.6 ps, 2.0%; branch 2 at q = (0, 0, 1/7), ×2, 19 cm⁻¹, 2.5 km/s, 11 ps, 2.0%; branch 2 at q = (1/7, 0, −1/7), ×2, 20 cm⁻¹, 2.5 km/s, 8.8 ps, 1.6%; branch 3 at q = (0, 1/9, 0), ×2, 21 cm⁻¹, 2.7 km/s, 7.1 ps, 1.6%; branch 2 at q = (0, 1/9, 1/7), ×4, 25 cm⁻¹, 2.5 km/s, 4.9 ps, 1.5%. The modes nearest Γ also stand for the longer waves that the mesh misses, so their shares, and those of the lowest frequencies, depend on the mesh. The four-phonon rates are sampled at random, so the lifetime and share of a mode that is scattered mostly that way can be far off.", "It would be 13% higher without four-phonon scattering, the same with one isotope of each element, and the same by relaxation times, which treat every collision as resisting the flow. Tunnelling between modes gives 54% of it, or 0.64 W/(m K), which is left out of the shares of the heat above. Our own correction for the longest sound waves, which phono3py's mesh samples poorly, gives 5% of the conductivity. In grains of 100 nm, whose walls scatter every phonon, it is 1.14 W/(m K), or 97% as much. Of the heat in those grains, tunnelling aside, half is carried below 59 cm⁻¹ and nine tenths below 381, and the lowest three branches carry 54%. Tunnelling isn't calculated again for the mean values without four-phonon scattering, with one isotope of each element and in grains, but is held at 0.64 W/(m K).", "By the fitted force constants, the lowest optical mode at Γ is 45 cm⁻¹, with 87% of its kinetic energy on F (37% on F3 and 30% on F2) and 13% on Sn; and the lowest mode of the waves that double the cell, at q = (0, 1/2, 0), is 48 cm⁻¹, with 48% of its kinetic energy on Sn, 29% on F (11% on F3) and 23% on Zr.", "At 600 K its phonons are strongly damped. Heat then also shifts their frequencies, which is left out, and can change the value by a third or more.", "A separate calculation of its harmonic spectrum, by frozen waves, found no imaginary mode at its own wavevectors.", "The remaining notes are on the crystal's structure and ground state.", "Only estimates put some other structures of this formula higher, so one may still be lower. They rest partly on a stored DFT result in the DFT code's r²SCAN, shifted by a fit to the scale of the DFT code's r²SCAN+rVV10, and partly on a structure that a learned potential relaxed, and DFT didn't."]}, "run_times": {"this_property": ["Drawing of randomly displaced supercells: 2 s on 4 vCPUs (AMD EPYC).", "r²SCAN+rVV10 single point, 80 runs: from 6 s (64 atoms, 4 k-points) to 19 s (80 atoms, 2×2×2 k-mesh) on 16 vCPUs (AMD EPYC), summing to 14 min.", "r²SCAN+rVV10 single point, 10 runs: from 14 s (48 atoms, 4 k-points) to 20 s (64 atoms, 3 k-points) on 4 vCPUs (AMD EPYC), summing to 2.9 min.", "r²SCAN DFPT permittivity and Born charges with their ground state (16 atoms, 48 k-points, further k-points of its own for the field's response): 11 s on 16 vCPUs (AMD EPYC).", "phono3py and FourPhonon, phonon Boltzmann transport with three-phonon scattering and randomly sampled four-phonon processes, after a fit of force constants to given forces (16 atoms, 441 three-phonon q-points): 5.6 min on 16 vCPUs (AMD EPYC).", "Together these used 5.5 vCPU-hours."]}}